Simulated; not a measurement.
{"formula": "Li3Mg2RuO6", "space_group": "C2/m", "property": "altermagnetism and spin splitting", "method": {"name": "r²SCAN", "program": "dft", "known_error": "Its classing of a given order agreed with a second analysis for all 137 antiferromagnets in our tests, so it is as sure as the calculated order and structure."}, "notes": ["These values belong to the calculated collinear order, which may well not be the real one, and another order would have others.", "The remaining notes are on the crystal's structure and ground state.", "A non-collinear magnetic order, of which none was calculated, may be lower.", "r²SCAN can choose the wrong magnetic order, or give one to a crystal that really has none."], "caution": "The crystal's structure or ground state is in some doubt; see the notes after the results.", "values": {"is_altermagnet": false, "largest_spin_moment_within_a_sphere_μB": 1.63}, "structure": {"cell": {"a": 5.128, "b": 8.882, "c": 5.101, "beta": 109.62}, "sites": [["Li", "2a", 0, 0, 0], ["Li", "4g", 0, 0.3383, 0], ["Mg", "4h", 0, 0.1669, 0.5], ["Ru", "2d", 0, 0.5, 0.5], ["O", "4i", 0.2585, 0, 0.7282], ["O", "8j", 0.2351, 0.3413, 0.7308]], "relaxed_in": "r²SCAN", "starting_structure": "a calculated one from the Alexandria database"}, "ground_state": {"method": "r²SCAN", "program": "dft", "energy_above_hull_meV_per_atom": 0, "magnetic_order": "antiferromagnetic"}, "notes_on_the_results": {"notes": ["In the calculated order, spins are opposed in all of the Ru–Ru pairs at 5.10 Å and in 2/3 at 5.13 Å. The real crystal's pattern can be another.", "It isn't an altermagnet, since a translation takes one spin's atoms to the other's, which makes the two spins' bands the same at every k-point. None of the orders that were searched is one.", "The remaining notes are on the crystal's structure and ground state.", "Without a U, the gap in r²SCAN of a compound with moments on an open d shell can be several times too narrow.", "The ground state leaves out spin–orbit coupling, which is strong on Ru, and can change or remove the moments, and with them the order and any gap."]}}